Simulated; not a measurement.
{"formula": "Na4LiIO6", "space_group": "C2/m", "property": "orbital make-up of the electronic states", "method": {"name": "r²SCAN, with Löwdin's projections of the states", "program": "our DFT code", "known_error": "In our tests on 61 crystals, our DFT code and VASP agreed within 0.05 eV on a centre and 1 point on a share nine times in ten, but another choice of orbitals often changes a share by 10 to 60% of itself, and typically moves a centre by 0.1 eV, or by 0.3 for an early metal's d and 0.7 for a metal's p."}, "notes": ["Our DFT code projects the states on free atoms' orbitals, made orthogonal by Löwdin's method, and our own script averages over energy, so counts and shares are approximate.", "A shell's centre is the mean energy of the middle 80% of its filled states, over all its element's atoms, and its marks are the means around their 10% and 90% points. Its count includes its share of the bonds, so a formally empty shell has one too.", "What a shell has below the lowest energy that is counted, as in the 2s bands of N, O and F, is left out, so its count can be short.", "Energies are from the valence-band top, and states are counted down to −12 eV. A shell may have gaps between its marks, so its centre is a mean and needn't be a level. Weight in a distant band can pull a mark far out, and the centre too.", "The shares of the highest filled and the lowest empty state are means over any states that are degenerate with them. Those within 0.3 eV can differ, since a flatter band nearby can outweigh that state.", "These states are calculated without spin–orbit coupling, which would split I 5p.", "The remaining notes are on the crystal's structure and ground state.", "The gap in r²SCAN is typically 20 to 30% too narrow, by our tests."], "caution": "Some of these results are doubtful; see the notes after them.", "structure": {"cell": {"a": 5.749, "b": 9.649, "c": 5.657, "beta": 116.82}, "sites": [["Na", "4g", 0, 0.3236, 0], ["Na", "4h", 0, 0.1658, 0.5], ["Li", "2a", 0, 0, 0], ["I", "2d", 0, 0.5, 0.5], ["O", "4i", 0.3099, 0, 0.6949], ["O", "8j", 0.2296, 0.3631, 0.7334]], "relaxed_in": "r²SCAN", "starting_structure": "a calculated one, made by putting other elements into a structure from the Materials Project or the Crystallography Open Database and relaxing it with the learned potential PET-OMat"}, "values": {"filled_shells": {"I 5p": {"electrons_per_atom": 1.5, "centre_eV": -5.6, "lower_mark_eV": -5.8, "upper_mark_eV": -5.4}, "O 2p": {"electrons_per_atom": 5.1, "centre_eV": -1.88, "lower_mark_eV": -5.0, "upper_mark_eV": -0.3}}, "shares_within_0.3_eV_of_the_valence_band_top_percent": {"O 2p": 99, "the rest": 1}, "shares_within_0.3_eV_of_the_conduction_band_bottom_percent": {"O 2p": 41, "the rest": 59}, "shares_of_the_highest_filled_state_percent": {"O 2p": 99, "the rest": 1}, "shares_of_the_lowest_empty_state_percent": {"O 2p": 36, "the rest": 64}}, "ground_state": {"method": "r²SCAN", "program": "our DFT code", "energy_above_hull_meV_per_atom": 5, "magnetic_order": "none"}, "notes_on_the_results": {"notes": ["The rest of the states lies in shells that aren't named, such as most elements' outer s, or in no orbital, as between the atoms. At the conduction-band bottom it is so large that the named shells are a poor description. Most metals' empty p shells aren't projected on, so their neighbours' counts and shares take in part of that weight."]}, "run_times": {"this_property": ["Our DFT code, r²SCAN single point with density of states (12 atoms, 180 k-points, 1,584-point k-mesh for the density of states): 12 s on 16 vCPUs (AMD EPYC)."]}}